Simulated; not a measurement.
{"formula": "NbVGeC", "space_group": "P-3m1", "property": "Bader charges", "method": {"name": "r²SCAN, with Bader's analysis of the density", "program": "our DFT code", "known_error": "In our tests on over 100 crystals, our DFT code's and VASP's mean charges of an element differed by 0.01 e in the median, and by about 0.3 e at most, in perchlorates, where our DFT code's match a calculation with all the electrons."}, "notes": ["Sites are numbered by element in the order of the structure's list, and are given only where an element's atoms differ by 0.05 e or more.", "A Bader charge is not an oxidation state: in a salt it's usually smaller, and in an alloy it also counts how the atoms share the space.", "Our own script averages the atoms' charges, and gives any maximum of the density on a bond between two like atoms of a non-metal or metalloid to those atoms.", "Electrons between the atoms, as in an electride, count as an atom's unless the density has a maximum there."], "structure": {"cell": {"a": 3.136, "c": 12.293}, "sites": [["Nb", "2d", "1/3", "2/3", 0.0986], ["V", "2d", "1/3", "2/3", 0.4177], ["Ge", "2d", "1/3", "2/3", 0.7344], ["C", "1a", 0, 0, 0], ["C", "1b", 0, 0, 0.5]], "relaxed_in": "r²SCAN", "starting_structure": "a calculated one, made by putting other elements into a structure from the Materials Project or the Crystallography Open Database and relaxing it with the learned potential PET-OMat"}, "values": {"mean_charges_e": {"Nb": 1.36, "V": 1.28, "Ge": -0.83, "C": -1.81}, "charges_of_unlike_sites_e": {"C1": -1.84, "C2": -1.78}, "mean_basin_volumes_Å3": {"Nb": 12.8, "V": 9.2, "Ge": 19.1, "C": 11.2}}, "ground_state": {"method": "r²SCAN", "program": "our DFT code", "energy_above_hull_meV_per_atom": 41, "magnetic_order": "none"}, "run_times": {"this_property": ["Our DFT code, r²SCAN single point with Bader charges (8 atoms, 972 k-points): 22 s on 4 vCPUs (AMD EPYC)."]}}